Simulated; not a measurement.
{"formula": "Rb3NaCr2Cl9", "space_group": "P-3m1", "property": "refractive index and optical absorption", "method": {"name": "r²SCAN+U+rVV10 by independent particles, moved to HSE06's gap, without excitons, local fields, phonons or spin–orbit coupling", "program": "dft", "known_error": "We have no test on magnets, and in our tests on 54 other crystals with direct gaps over 1.2 eV, it missed the refractive index measured below the gap by 3% on average."}, "notes": ["In a magnet one shift for all transitions is crude, and those within an ion's own shell, which colour many such crystals, are missing. Its magnetic order, with its orbitals, has less symmetry than the given structure, and so adds to any difference between polarisations. Domains, or warmth, would average that part out.", "HSE06 can hold up moments and open a false gap in a compound that is really a metal, as many with one d electron or a mixed valence are.", "The onsets share the error of HSE06's gap. In our tests on 44 magnetic insulators of 3d metals, HSE06 missed the measured gap, mostly an edge of absorption, by 0.7 eV on average, and was usually too wide.", "The remaining notes are on the crystal's structure and ground state.", "In our tests on five chlorides and bromides, the gap in r²SCAN with a U was up to 1.5 eV too narrow.", "r²SCAN+U+rVV10 can choose the wrong magnetic order, or give one to a crystal that really has none."], "caution": "Some of these results are doubtful; see the notes after them.", "structure": {"cell": {"a": 7.051, "c": 8.712}, "sites": [["Rb", "1a", 0, 0, 0], ["Rb", "2d", "1/3", "2/3", 0.3419], ["Na", "1b", 0, 0, 0.5], ["Cr", "2d", "1/3", "2/3", 0.8368], ["Cl", "3e", 0.5, 0, 0], ["Cl", "6i", 0.1737, 0.8263, 0.683]], "relaxed_in": "r²SCAN+U+rVV10 (U = 1 eV on Cr)", "starting_structure": "a calculated one from the Alexandria database"}, "values": {"refractive_index_at_long_wavelengths": 2.6, "electronic_permittivity": 6.74, "refractive_index_at_589_nm": 1.5, "refractive_index_at_589_nm_by_polarisation": {"across c": 1.55, "along c": 1.39}, "birefringence_at_long_wavelengths": 1.493, "birefringence_at_589_nm": 0.969, "abbe_number": null, "onset_of_direct_absorption_at_1_per_μm_eV": 0.52, "onset_above_band_gap_eV": 0.01, "onset_of_direct_absorption_at_10_per_μm_eV": 0.67, "direct_absorption_at_589_nm_per_μm": 1.9, "efficiency_of_an_ideal_solar_cell_0.5_μm_thick_by_direct_absorption_percent": 13.3}, "ground_state": {"method": "r²SCAN+U+rVV10", "program": "dft", "energy_above_hull_meV_per_atom": 18, "magnetic_order": "ferromagnetic", "kind_of_order_is_decided_in_this_method": false}, "notes_on_the_results": {"notes": ["Every transition is moved up by 0.23 eV, which makes the least direct gap 0.50 eV, as in HSE06. That is also its band gap.", "The transition across r²SCAN+U+rVV10's least direct gap, at L, is weak: its Kane energy 2|p|²/m is 0.60 eV, as a mean over polarisations (0.70 across c and 0.41 along c). No transition at that point up to 3.0 eV higher has a mean Kane energy of 1 eV.", "Some polarisation reaches 1 per μm at 0.50 eV, and at 0.71 eV all of them do, a spread of 0.21 eV. By axis, it is first reached at 0.51 eV across c and 0.52 eV along c.", "Up to 8 eV, the mean ε₂, smoothed by 0.1 eV, has peaks of 9.0 at 0.8 eV, 2.4 at 1.4 eV, 0.76 at 3.4 eV and 3.1 at 5.8 eV.", "Light of 589 nm lies above the direct gap, so the index there is the real part of a complex one, which we haven't tested and which can change fast with the wavelength. The mean index rises by 0.3711 from 656 to 486 nm, for an Abbe number of 1.3, which doesn't count, since the crystal absorbs at or near those wavelengths.", "Sunlight (AM1.5G) offers 66.7 mA/cm² above the band gap of 0.50 eV, of which a film 500 nm thick on a mirror, with no reflection at its front, absorbs 60.0. With only the radiative loss of a perfect absorber with that gap, a film's efficiency would be 13.3%.", "The order of its spins splits polarisations that the given structure makes alike, so the spread of the onsets is unsure, and the birefringence may owe something to that order.", "Where absorption is strong near so narrow a direct gap, a small error in that gap changes the index greatly, even at long wavelengths. So the index, the permittivity and any birefringence may be far off.", "The remaining notes are on the crystal's structure and ground state.", "The magnetic order is undecided, since the lowest states are too close to rank with confidence.", "In its magnetic order, a distortion strains the crystal by up to 1.1% and shifts atoms by up to 0.04 Å, which is averaged out in the structure that is given."]}, "run_times": {"this_property": ["HSE06 single point with band energies, 2 runs (15 atoms, 18 k-points, spin-polarised): 41 s (bands at 5 k-points) and 61 s (bands at 7 k-points) on 16 vCPUs (Intel Xeon).", "PBEsol+U single point (15 atoms, 9 k-points, spin-polarised): 14 s on 4 vCPUs (Intel Xeon).", "HSE06 single point (15 atoms, 18 k-points, spin-polarised): 26 s on 16 vCPUs (Intel Xeon).", "r²SCAN+U+rVV10 single point with independent-particle optics (15 atoms, 120 k-points, 60-point k-mesh for the optics, 146 bands, k·p interpolation between the k-points, spin-polarised): 80 s on 16 vCPUs (Intel Xeon).", "r²SCAN+U+rVV10 single point with independent-particle optics (15 atoms, 120 k-points, 1 k-point for the optics, 30 empty bands, spin-polarised): 52 s on 16 vCPUs (Intel Xeon).", "Together these used 70 vCPU-minutes."]}}